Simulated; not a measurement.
{"material": "amorphous SiO₂/largely crystalline HfO₂ with an oxide layer of 75% Pr and 25% Sc", "family": "dipole layers between amorphous silica and largely crystalline hafnia", "design": {"dopant": "Pr", "codopant": "Sc", "share": 25}, "added_cations_1e14_per_cm2": {"Pr": 5.44, "Sc": 1.81}, "method": "Learned potentials made this structure. NEP89 quenched the two films, and PET-MAD relaxed them, and then, with every mass set to 25 u, melted the middle of the stack at 5000 K, held it at 3200 K for 4.5 ps, cooled it to 1400 K in 9 ps and then to 100 K, and relaxed it. r²SCAN in our DFT code at 500 eV (PAW, Γ point, dipole correction) then relaxed it for up to 12 steps, towards 0.12 eV/Å. Atoms tagged 0 stayed where the potentials put them, and those tagged 2 moved as one body. The undoped stacks' and crystalline oxides' values were calculated beforehand in our DFT code, with the same PAW files. A threshold shift is the vacuum step of a blank, which is the same stack with a layer of HfO₂, less this stack's. The learned potential is poor for open 4f shells, so it melted La in place of Pr, and only the DFT relaxation tells the two apart. There Pr is trivalent, with its 4f electrons held in the core, so their levels are left out of the gap.", "check_against_measurements": "This method missed its check: for six elements, differences between mean shifts were 0.32 V off, where 0.25 was allowed and predicting no change gives 0.44. That supports a large change's direction, and not its size. The other quantities are unchecked. No measured shift was compared for Pr. Measured with Sc alone, in other stacks: −0.05 V for a whole film of its oxide, with fixed charge taken out (Adachi et al., ECS Transactions 11(4), 157, 2007).", "limits": "There is no silicon channel, gate metal or fixed charge, and the layer was put at the interface by hand. The potentials have no explicit long-range electrostatics. PET-MAD's energies favour large dipoles more than r²SCAN's do, so it probably exaggerates differences between layers. The slab's free faces can set its gap. The melt's height is fixed by an assumed volume for each oxide, which the added thickness mostly repeats.", "note": "This is one small glass. Its step scatters from glass to glass by 0.6 to 1.2 V, depending on the layer, so only the mean of many is a prediction. A state's shares are as our DFT code divides it among the atoms, and another division would give other shares.", "caution": "Some of these results are doubtful; see the notes after them.", "zero_of_the_shifts": "The blank only adds HfO₂ to HfO₂, which should shift nothing, yet its vacuum step lies 0.26 ± 0.05 V from that of the stack with no layer, for an unknown cause. So the zero of these shifts is unsure by about that much, and those from the blank were mostly more negative than the measured ones.", "threshold_shift_of_all_cells_V": {"mean": -0.651, "standard_error": 0.072, "cells": 128, "mean_from_the_stack_with_no_layer": -0.387}, "r2SCAN": {"vacuum_step_hafnia_less_silica_eV": -1.981, "slab_gap_eV": 3.029, "highest_filled_state_shares": {"O": 0.94, "Si": 0.0, "Hf": 0.0, "Pr": 0.02, "Sc": 0.03}, "lowest_empty_state_shares": {"O": 0.41, "Si": 0.0, "Hf": 0.59, "Pr": 0.0, "Sc": 0.0}, "threshold_shift_V": 0.63, "largest_force_left_eV_per_angstrom": 0.1, "dopants": {"Pr": {"effective_coordination_number": 5.66, "oxygen_bond_angstrom": 2.445, "share_of_its_oxygens_on_Si": 0.38, "share_of_its_oxygens_on_Hf": 0.58}, "Sc": {"effective_coordination_number": 4.66, "oxygen_bond_angstrom": 2.054, "share_of_its_oxygens_on_Si": 0.22, "share_of_its_oxygens_on_Hf": 0.44}}, "Si_O_Si_bridges": 43, "oxygens_on_one_Si": 10, "O_O_bonds": 0}, "structure_from_the_learned_potentials": {"cell_angstrom": [10.5, 10.5, 29.0], "elements": "O O O O Si O O Si O Si O Si O O O O O Si Si O O Si Si Si O Si O O O Si O O O Si Si O O O Si O Si O O Si O Si O O Si O O O O O Si O O O O O O Si O Si Si O O O Si O O Si O O Hf O O O O O Hf O Hf Hf O O O Hf Hf O Hf Hf O O Hf Hf O O O O O O O O O Hf O O Hf Hf O O O O O O O Hf O O O Hf Hf Hf O Hf Hf O O O Hf O O O Hf O O O Hf O Hf O Hf O Pr O Pr Pr Sc O O Pr O O O O O O Pr O Sc O O Pr", "tags": "11101010110011101010101001111111010100000111000000000001100111001111000111221212221211212222211111112212122121221211212111211122221221122111212211111111111111111111", "positions_angstrom": [[10.029, 3.754, 9.193], [7.485, 8.09, 9.716], [0.532, 10.181, 13.948], [5.884, 2.443, 5.491], [3.06, 2.03, 11.551], [0.564, 1.267, 5.406], [8.845, 6.02, 9.277], [8.22, 1.629, 8.291], [1.491, 7.177, 12.587], [10.263, 5.297, 9.415], [4.979, 0.571, 7.257], [3.121, 4.092, 7.674], [6.689, 0.78, 12.609], [4.258, 1.023, 11.982], [4.357, 8.642, 15.592], [8.508, 2.124, 5.252], [9.361, 6.935, 12.292], [9.2, 8.319, 5.869], [1.256, 7.531, 8.84], [8.0, 7.351, 5.263], [5.776, 0.822, 9.946], [5.835, 0.018, 8.51], [5.628, 0.327, 11.489], [1.862, 1.843, 8.769], [3.276, 1.653, 5.623], [3.898, 6.572, 9.095], [8.476, 1.856, 9.862], [3.473, 5.01, 8.99], [0.448, 5.508, 10.898], [9.488, 10.087, 14.565], [6.759, 5.471, 13.844], [0.29, 7.975, 10.116], [7.012, 6.582, 7.54], [5.921, 8.245, 10.108], [3.934, 6.487, 6.161], [0.79, 6.015, 8.393], [9.583, 1.3, 7.488], [5.411, 6.386, 5.467], [4.66, 1.943, 6.441], [0.157, 7.94, 5.219], [6.974, 6.236, 5.938], [1.718, 1.369, 12.228], [3.023, 2.012, 9.908], [9.9, 2.522, 10.256], [1.915, 0.639, 7.677], [9.534, 1.0, 5.885], [1.792, 3.168, 7.806], [2.84, 7.321, 5.302], [8.152, 7.243, 8.5], [7.395, 0.229, 8.103], [2.162, 9.77, 5.416], [4.149, 7.168, 7.603], [7.429, 4.682, 5.62], [3.195, 5.057, 6.386], [1.643, 8.293, 5.799], [6.768, 0.316, 15.359], [5.133, 6.822, 10.14], [9.048, 9.944, 5.618], [7.467, 2.858, 7.533], [6.819, 2.77, 14.376], [2.666, 7.457, 9.635], [7.236, 1.231, 14.086], [4.41, 3.12, 7.53], [1.981, 0.748, 6.032], [1.579, 0.968, 13.802], [0.59, 1.561, 9.734], [5.319, 9.049, 8.829], [3.166, 3.491, 12.263], [7.337, 3.072, 5.925], [9.196, 7.953, 7.472], [1.437, 8.235, 7.396], [0.266, 7.076, 11.545], [6.362, 1.731, 17.461], [0.919, 0.392, 19.283], [2.275, 0.493, 23.353], [0.522, 6.892, 23.777], [7.627, 3.05, 20.143], [2.278, 9.74, 21.768], [9.097, 1.661, 18.126], [5.776, 9.747, 21.765], [9.274, 0.494, 23.351], [5.775, 7.22, 21.966], [9.505, 0.787, 19.859], [5.775, 0.497, 23.349], [3.942, 8.176, 20.197], [9.27, 9.567, 18.682], [5.775, 1.97, 21.959], [9.412, 4.267, 19.507], [7.526, 8.334, 22.249], [7.526, 4.452, 23.722], [5.775, 5.746, 23.354], [0.526, 3.079, 22.251], [4.026, 4.451, 23.725], [0.187, 2.76, 20.102], [7.743, 0.21, 17.326], [3.699, 4.294, 17.253], [9.511, 4.361, 17.459], [7.195, 0.397, 19.552], [0.531, 8.187, 20.198], [0.809, 7.8, 15.806], [0.525, 4.449, 23.722], [9.276, 7.215, 21.956], [9.79, 5.396, 14.824], [7.528, 6.894, 23.776], [7.463, 8.304, 20.215], [7.526, 3.084, 22.248], [2.275, 7.212, 21.963], [8.696, 8.765, 14.241], [4.024, 8.332, 22.253], [9.223, 7.478, 19.559], [7.525, 9.702, 23.724], [0.524, 9.699, 23.719], [0.282, 5.734, 19.607], [2.275, 1.962, 21.961], [4.152, 2.706, 20.216], [4.417, 0.338, 19.145], [4.023, 6.892, 23.781], [5.782, 5.545, 19.676], [9.276, 1.966, 21.961], [7.911, 5.735, 19.593], [5.744, 4.084, 18.365], [2.244, 6.846, 19.716], [4.024, 3.083, 22.25], [0.61, 9.087, 17.515], [5.707, 7.162, 18.593], [2.731, 1.3, 19.682], [2.275, 5.743, 23.354], [5.774, 4.498, 21.767], [4.024, 1.642, 23.777], [4.026, 9.701, 23.726], [5.991, 2.073, 19.368], [7.524, 1.644, 23.774], [9.273, 9.743, 21.766], [4.192, 2.991, 15.821], [5.714, 9.11, 19.509], [9.276, 4.492, 21.765], [0.525, 1.641, 23.78], [6.228, 9.379, 17.555], [0.17, 5.956, 16.523], [2.678, 2.427, 18.078], [9.275, 5.745, 23.348], [1.81, 4.787, 16.654], [0.526, 8.329, 22.248], [2.277, 4.491, 21.77], [4.985, 4.176, 13.865], [9.943, 3.009, 11.769], [0.7, 4.214, 13.042], [0.661, 2.113, 16.93], [8.325, 6.8, 14.01], [2.964, 0.325, 14.315], [3.652, 5.46, 19.181], [7.337, 4.458, 16.206], [8.85, 1.004, 14.031], [1.837, 10.467, 16.786], [7.434, 6.672, 16.044], [9.709, 7.312, 17.679], [9.597, 10.3, 16.212], [1.042, 2.289, 14.586], [2.441, 8.449, 14.376], [4.792, 5.578, 16.139], [5.68, 7.466, 16.54], [5.664, 9.168, 11.43], [2.049, 7.774, 18.068], [4.349, 0.472, 16.279]]}, "structure_after_r2SCAN": {"cell_angstrom": [10.5, 10.5, 29.0], "elements": "O O O O Si O O Si O Si O Si O O O O O Si Si O O Si Si Si O Si O O O Si O O O Si Si O O O Si O Si O O Si O Si O O Si O O O O O Si O O O O O O Si O Si Si O O O Si O O Si O O Hf O O O O O Hf O Hf Hf O O O Hf Hf O Hf Hf O O Hf Hf O O O O O O O O O Hf O O Hf Hf O O O O O O O Hf O O O Hf Hf Hf O Hf Hf O O O Hf O O O Hf O O O Hf O Hf O Hf O Pr O Pr Pr Sc O O Pr O O O O O O Pr O Sc O O Pr", "tags": "11101010110011101010101001111111010100000111000000000001100111001111000111221212221211212222211111112212122121221211212111211122221221122111212211111111111111111111", "positions_angstrom": [[9.963, 3.71, 9.117], [7.478, 8.086, 9.724], [0.555, 10.066, 13.697], [5.884, 2.443, 5.491], [3.095, 2.076, 11.479], [0.564, 1.267, 5.406], [8.865, 6.018, 9.254], [8.22, 1.629, 8.291], [1.577, 6.919, 12.504], [10.265, 5.243, 9.319], [4.979, 0.571, 7.257], [3.121, 4.092, 7.674], [6.85, 0.725, 12.464], [4.461, 1.334, 12.006], [4.31, 8.386, 15.294], [8.508, 2.124, 5.252], [9.469, 6.718, 12.209], [9.2, 8.319, 5.869], [1.254, 7.487, 8.805], [8.0, 7.351, 5.263], [5.746, 0.858, 9.904], [5.835, 0.018, 8.51], [5.669, 0.387, 11.445], [1.862, 1.843, 8.769], [3.276, 1.653, 5.623], [3.9, 6.563, 9.088], [8.47, 1.829, 9.864], [3.488, 5.0, 8.992], [0.539, 5.397, 10.759], [9.53, 9.947, 14.341], [6.903, 5.246, 13.654], [0.307, 7.911, 10.096], [7.012, 6.582, 7.54], [5.91, 8.265, 10.095], [3.934, 6.487, 6.161], [0.784, 5.987, 8.3], [9.583, 1.3, 7.488], [5.411, 6.386, 5.467], [4.66, 1.943, 6.441], [0.157, 7.94, 5.219], [6.974, 6.236, 5.938], [1.835, 1.216, 12.032], [3.077, 2.018, 9.848], [9.89, 2.515, 10.241], [1.915, 0.639, 7.677], [9.534, 1.0, 5.885], [1.792, 3.168, 7.806], [2.84, 7.321, 5.302], [8.152, 7.243, 8.5], [7.395, 0.229, 8.103], [2.162, 9.77, 5.416], [4.149, 7.168, 7.603], [7.429, 4.682, 5.62], [3.195, 5.057, 6.386], [1.643, 8.293, 5.799], [6.782, 0.067, 15.118], [5.128, 6.842, 10.128], [9.048, 9.944, 5.618], [7.467, 2.858, 7.533], [6.886, 2.607, 14.351], [2.657, 7.429, 9.62], [7.314, 1.101, 13.976], [4.41, 3.12, 7.53], [1.981, 0.748, 6.032], [1.618, 0.85, 13.593], [0.598, 1.572, 9.725], [5.325, 9.047, 8.803], [3.05, 3.526, 12.207], [7.337, 3.072, 5.925], [9.196, 7.953, 7.472], [1.437, 8.235, 7.396], [0.347, 6.927, 11.453], [6.217, 1.356, 17.217], [0.788, 0.124, 18.914], [2.17, 0.174, 23.025], [0.418, 6.572, 23.449], [7.566, 2.715, 19.836], [2.174, 9.42, 21.44], [8.969, 1.388, 17.816], [5.671, 9.428, 21.437], [9.169, 0.175, 23.023], [5.671, 6.9, 21.638], [9.349, 0.512, 19.547], [5.67, 0.177, 23.021], [3.809, 7.842, 19.861], [9.151, 9.264, 18.404], [5.67, 1.65, 21.631], [9.324, 3.95, 19.185], [7.421, 8.014, 21.921], [7.421, 4.132, 23.394], [5.67, 5.427, 23.026], [0.422, 2.76, 21.923], [3.922, 4.131, 23.397], [0.098, 2.447, 19.794], [7.655, -0.11, 17.043], [3.725, 3.929, 16.898], [9.632, 4.011, 17.182], [7.128, 0.094, 19.289], [0.461, 7.9, 19.844], [0.654, 7.611, 15.516], [0.42, 4.13, 23.394], [9.171, 6.896, 21.628], [9.751, 5.244, 14.743], [7.424, 6.574, 23.448], [7.34, 7.97, 19.9], [7.421, 2.764, 21.92], [2.17, 6.893, 21.635], [8.681, 8.711, 13.896], [3.919, 8.012, 21.925], [9.114, 7.181, 19.264], [7.421, 9.382, 23.396], [0.419, 9.379, 23.391], [0.213, 5.403, 19.368], [2.17, 1.643, 21.633], [4.026, 2.383, 19.9], [4.326, 0.014, 18.868], [3.918, 6.573, 23.453], [5.679, 5.23, 19.358], [9.172, 1.646, 21.633], [7.837, 5.406, 19.224], [5.68, 3.749, 18.084], [2.132, 6.419, 19.43], [3.92, 2.763, 21.922], [0.525, 8.811, 17.29], [5.593, 6.843, 18.283], [2.627, 0.977, 19.343], [2.17, 5.423, 23.026], [5.67, 4.178, 21.439], [3.92, 1.323, 23.449], [3.922, 9.381, 23.398], [5.89, 1.758, 19.083], [7.419, 1.324, 23.446], [9.168, 9.423, 21.438], [4.16, 2.641, 15.491], [5.596, 8.777, 19.192], [9.171, 4.173, 21.437], [0.42, 1.321, 23.452], [6.115, 9.088, 17.272], [0.319, 5.773, 16.393], [2.639, 2.077, 17.724], [9.17, 5.426, 23.02], [1.872, 4.474, 16.279], [0.421, 8.009, 21.92], [2.173, 4.172, 21.442], [5.048, 3.888, 13.662], [9.964, 2.98, 11.747], [0.72, 4.245, 13.004], [0.561, 1.856, 16.682], [8.34, 6.703, 13.849], [2.981, 0.166, 14.098], [3.588, 5.113, 18.906], [7.526, 4.415, 15.863], [8.932, 0.94, 13.998], [1.911, 10.014, 16.578], [7.388, 6.682, 15.754], [9.587, 6.982, 17.416], [9.658, 10.03, 16.004], [1.067, 2.136, 14.402], [2.337, 8.361, 14.198], [4.85, 5.217, 15.809], [5.577, 7.2, 16.224], [5.588, 9.228, 11.385], [1.772, 7.114, 17.672], [4.311, 0.201, 16.072]]}, "notes_on_the_results": {"known_limit": "Where our DFT code holds a lanthanide's 4f shell in the core, it uses pslibrary's PAW files with an added f projector. That projector was set by agreement with VASP, so a repeat in VASP isn't wholly independent. "}, "run_times": ["melt and quench of 2 cells with the learned potential PET-MAD, 64 runs (164 atoms): 2,229 to 6,141 s each on 4 vCPUs (AMD EPYC, Intel Xeon).", "r²SCAN relaxation in our DFT code, 128 runs (164 atoms): 141 to 1,591 s each on 16 vCPUs (AMD EPYC, Intel Xeon).", "HSE06 single point in our DFT code, 4 runs (164 atoms): 401 to 1,098 s each on 16 vCPUs (AMD EPYC, Intel Xeon)."]}